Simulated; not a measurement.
{"formula": "LaMgIn2", "space_group": "Cmcm", "property": "optical response and colour of a metal", "method": {"name": "r²SCAN", "program": "dft", "known_error": "In our tests on 21 metals, its reflectance near 633 nm missed the measured one by 4 percentage points in the median, but by 19 to 28 in copper, TiN and AuAl₂, and in an earlier test by 38 in VN."}, "notes": ["The spectrum is that of independent particles, without local fields or spin–orbit coupling. The free electrons' damping isn't calculated, but taken as 0.1 eV. The transitions between bands are smeared by 0.1 eV, and their lifetimes, which would smooth peaks and dips, are left out.", "A reflectance is a flat surface's at normal incidence, and the colour is that of its mirror reflection in daylight. They and ε are means over polarisations. The film is free-standing and has that mean ε, and the sunlight is AM1.5G. The sphere is far smaller than the wavelength, and a value for a range is a mean over photon energy. The dip is the lowest clear local minimum from 390 to 750 nm, and its place is only rough.", "r²SCAN misplaces the f levels of La, so the transitions from or to them are unreliable.", "The lowest plasmon is taken as the first energy at which ε₁ rises through zero with an ε₂ under 2, or under 5 if that zero is sharp. The strongest peak of energy loss can lie far higher. Over 8 eV ε₁ often grazes zero, so the plasmon can be many eV wide, and another zero could have counted. Its energy hasn't been tested against measurement."], "values": {"unscreened_plasma_energy_of_free_electrons_eV": 3.45, "least_unscreened_plasma_energy_over_polarisations_eV": 2.97, "polarisation_of_plasmon_and_onset": "along b", "lowest_plasmon_eV": 11.34, "interband_onset_eV": null, "reflectance_percent": {"450 nm": 60, "550 nm": 57, "633 nm": 57, "650 nm": 57}, "permittivity_at_633_nm": {"ε1": -1.5, "ε2": 23}, "dip_in_reflectance": {"wavelength_nm": 520, "reflectance_percent": 56}, "interband_ε2": {"0.5 eV": 42, "0.75 eV": 34, "1 eV": 31, "1.25 eV": 33, "1.5 eV": 30, "2 eV": 22, "3 eV": 14, "5 eV": 5.6}, "plasmonic_quality_−ε1/ε2_at_633_nm": 0.06, "colour_CIELAB": {"L*": 80, "a*": 1, "b*": -3, "C*": 3}, "sunlight_absorbed_by_an_opaque_piece_percent": 41, "daylight_through_a_10_nm_film_percent": 20, "width_of_hyperbolic_range_eV": 0.0, "absorption_of_a_small_sphere_in_water_um2_per_um3": {"400 to 700 nm": 14, "700 to 1350 nm": 4.5}, "mean_interband_ε2_from_800_to_2500_nm": 33}, "structure": {"cell": {"a": 4.926, "b": 11.875, "c": 7.381}, "sites": [["La", "4c", 0, 0.0903, 0.25], ["Mg", "4c", 0, 0.8001, 0.25], ["In", "8f", 0, 0.3815, 0.0518]], "relaxed_in": "r²SCAN", "starting_structure": "a calculated one from the Alexandria database"}, "ground_state": {"method": "r²SCAN", "program": "dft", "energy_above_hull_meV_per_atom": 30, "magnetic_order": "none"}, "notes_on_the_results": {"notes": ["The free electrons' plasma energy is 3.45 eV (3.0 along a, 3.8 along b and 3.5 along c). The plasmon is given for light polarised along b, where the crystal conducts best. That polarisation's ε₁ first rises through zero at 0.87 eV, but with an ε₂ of 31 that is too damped to count as a plasmon. The lowest zero that is sharp, or has little loss, is the plasmon at 11.34 eV.", "For light polarised along b, the ε₂ of the transitions between bands is already over 1 at 0.3 eV, the lowest energy that is looked at, so no onset is given. A clear window, in which it stays under 1 just above the plasmon, is looked for only where the plasmon lies under 5 eV.", "At 633 nm, by axis, ε is 2.5 + 20i along a, −6.0 + 24i along b and −0.89 + 24i along c. Depending on the polarisation, it reflects 52% along a, 62% along b and 57% along c, a contrast of 10 points.", "The absorption of a small sphere of it in water has no strong, clear peak between 0.5 and 5 eV, but rises to 91 μm² per μm³ by 5 eV. The sphere's plasmon needs ε₁ near −3.5 and a small ε₂.", "From 1.11 eV to 2.41 eV, ε₁ is negative for one polarisation and positive for another, and that is the widest of several such stretches. But to count as hyperbolic it has to be larger in size than ε₂ in both, and no such range is 0.05 eV wide. Within that stretch it comes nearest at 2.04 eV, where ε is 2.9 + 21i along a, −6.0 + 23i along b and −1.1 + 23i along c."]}, "run_times": {"this_property": ["r²SCAN single point with independent-particle optics (8 atoms, 300 k-points, 132 bands, k·p interpolation between the k-points): 1.7 min on 4 vCPUs (AMD EPYC)."]}}